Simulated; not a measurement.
{"formula": "Cr2OCl2", "space_group": "Fddd", "property": "orbital make-up of the electronic states", "method": {"name": "r²SCAN+U (U = 1 eV on Cr), with Löwdin's projections of the states", "program": "our DFT code", "known_error": "In our tests on eleven compounds of Cr to Ni, VASP's U, which acts on other orbitals than our DFT code's, gave the d states 1 to 9 points more of the valence edge, in one made the lowest empty state another band's, and moved the d states' centre up by up to 0.4 eV and the anion's p down by up to 0.6 in the five where those were compared, while another choice of orbitals often changes a share by 10 to 60% of itself."}, "notes": ["Our DFT code projects the states on free atoms' orbitals, made orthogonal by Löwdin's method, and our own script averages over energy, so counts and shares are approximate.", "A shell's centre is the mean energy of the middle 80% of its filled states, over all its element's atoms, and its marks are the means around their 10% and 90% points. Its count includes its share of the bonds, so a formally empty shell has one too.", "What a shell has below the lowest energy that is counted, as in the 2s bands of N, O and F, is left out, so its count can be short.", "Energies are from the valence-band top, and states are counted down to −12 eV. A shell may have gaps between its marks, so its centre is a mean and needn't be a level. Weight in a distant band can pull a mark far out, and the centre too.", "The U lowers the filled states of the shell that it acts on and raises the empty ones, so these figures depend on its size.", "The shares of the highest filled and the lowest empty state are means over any states that are degenerate with them. Those within 0.3 eV can differ, since a flatter band nearby can outweigh that state.", "The rest of the states lies in shells that aren't named, such as most elements' outer s, or in no orbital, as between the atoms. Most metals' empty p shells aren't projected on, so their neighbours' counts and shares take in part of that weight.", "The remaining notes are on the crystal's structure and ground state.", "In our tests on five chlorides and bromides, the gap in r²SCAN with a U was up to 1.5 eV too narrow.", "r²SCAN+U can choose the wrong magnetic order, or give one to a crystal that really has none."], "caution": "The crystal's structure or ground state is in some doubt; see the notes after the results.", "structure": {"origin_choice": 2, "cell": {"a": 7.341, "b": 10.218, "c": 10.058}, "sites": [["Cr", "16c", 0, 0, 0], ["O", "8a", 0.125, 0.125, 0.125], ["Cl", "16g", 0.125, 0.125, 0.4294]], "relaxed_in": "r²SCAN+U (U = 1 eV on Cr)", "starting_structure": "a calculated one from the Open Quantum Materials Database"}, "values": {"filled_shells": {"Cr 3d": {"electrons_per_atom": 4.5, "centre_eV": -1.46, "lower_mark_eV": -4.7, "upper_mark_eV": -0.3}, "O 2p": {"electrons_per_atom": 5.1, "centre_eV": -4.32, "lower_mark_eV": -5.8, "upper_mark_eV": -1.8}, "Cl 3p": {"electrons_per_atom": 5.5, "centre_eV": -3.91, "lower_mark_eV": -5.3, "upper_mark_eV": -2.3}}, "shares_within_0.3_eV_of_the_valence_band_top_percent": {"Cr 3d": 76, "Cl 3p": 14, "O 2p": 2, "the rest": 8}, "shares_within_0.3_eV_of_the_conduction_band_bottom_percent": {"Cr 3d": 70, "Cl 3p": 12, "O 2p": 6, "the rest": 12}, "shares_of_the_highest_filled_state_percent": {"Cr 3d": 74, "Cl 3p": 15, "O 2p": 3, "the rest": 9}, "shares_of_the_lowest_empty_state_percent": {"Cr 3d": 71, "Cl 3p": 12, "O 2p": 4, "the rest": 13}}, "ground_state": {"method": "r²SCAN+U", "program": "our DFT code", "energy_above_hull_meV_per_atom": 51, "magnetic_order": "antiferromagnetic"}, "notes_on_the_results": {"notes": ["The remaining notes are on the crystal's structure and ground state.", "The lowest calculated mixture of competing phases rests on the fitted energy of Cr, with which that metal's compounds are usually off by 0.1 eV for each of its atoms, and seldom by over 0.3. Alloys and other metal-rich compounds of Cr are left out in r²SCAN+U, and one of them might lower the mixture.", "The electrons with a U may settle in several states, and this is the lowest that a search found in this cell."]}, "run_times": {"this_property": ["Our DFT code, r²SCAN+U single point with density of states (10 atoms, 5×5×5 k-mesh, 11×11×11 k-mesh for the density of states, spin-polarised): 22 s on 16 vCPUs (AMD EPYC)."]}}